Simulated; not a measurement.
{"material": "amorphous Ta₆₉Ga₂₆Bi₅ oxide", "family": "optical oxide films and glasses", "design": {"base": "Ta", "second": "Ga", "second_percent": 26, "third": "Bi", "third_percent": 5, "fourth": null, "fourth_percent": 0}, "nominal_atomic_percent": {"Bi": 1.57, "Ga": 8.15, "O": 68.65, "Ta": 21.63}, "method": "One cell of this glass, which learned potentials quenched from the melt and DFT then relaxed. One cell's values scatter about the glass's. Springs kept the hot anions from pairing. So fast a quench leaves more disorder than a real glass has, and the composition may really crystallise or unmix. VASP then calculated the cells in r²SCAN+rVV10 at one k-point, without spin. A cell counts as relaxed if no force is over 0.15 eV/Å. A learned potential proposes how the ions follow a strain or a field, and directions in which it slides are pinned. That can leave one cell's modulus a fifth too high. The moduli are Voigt's averages, an upper bound. Neighbours are counted within 1.32 times the cation's usual distance to its three nearest anions, and their means are over the cations. The mean bond length averages each kind of bond's median. The formation energy is from the elements' crystals and molecules, whose runs had their own cutoff and k-meshes, with no correction. The electrons' responses are plain r²SCAN's. The spectrum is of independent electrons on a finer mesh, with the empty bands raised by HSE06's shift. Tauc's line is fitted where α is 30,000 to 200,000 per cm, and no gap is given where it ends well below the cells' lowest transitions. The index is at 633 nm, from ε∞ in a finite field, with that spectrum's dispersion.", "check_against_measurements": {"summary": "Against measurements on dense films and bulk glasses of oxides and oxynitrides, this method's mean error, and its root-mean-square error in a change, were: density 1% low and 5% (45 cases); Young's modulus 18% low and 21% (29 cases); index 1% high and 3% (34 cases); dielectric constant κ 3% low and 37% (76 cases); Tauc gap 13% low and 23% (31 cases, and 1 with no value). Over amorphous materials of all sorts, they were 1% high and 2% for 50 bond lengths, and 1% high and 13% for 53 coordination numbers. No formation energy or thermal conductivity was compared.", "properties": {"density": {"bar": "met", "least_change_taken_as_resolved": "12%"}, "Young's modulus": {"bar": "missed, with an error in a change of 21% (23% among films), against a bar of 11% and 64% for predicting no change", "least_change_taken_as_resolved": "26%"}, "refractive index": {"bar": "missed, with an error in a change of 4.1% among films, against a bar of 3.5% and 19% for predicting no change", "least_change_taken_as_resolved": "7%"}, "dielectric constant κ": {"bar": "missed, with an error in a change of 37% (45% among films), against a bar of 15% and 90% for predicting no change", "least_change_taken_as_resolved": "57%"}, "Tauc gap": {"bar": "missed, with an error in a change of 23%, against a bar of 9% and 39% for predicting no change", "least_change_taken_as_resolved": "26%"}, "mean bond length": {"bar": "missed, with an error in a change of 2.7% among films, against a bar of 2% and 22% for predicting no change", "least_change_taken_as_resolved": "4%"}, "mean coordination number": {"bar": "missed, with an error in a change of 13% (15% among films), against a bar of 10% and 69% for predicting no change", "least_change_taken_as_resolved": "17%"}}}, "atoms_in_the_cell": {"Bi": 2, "Ga": 8, "O": 70, "Ta": 22}, "density_g_per_cm3": 7.011, "youngs_modulus_gpa": 99.183, "mean_coordination": 5.188, "mean_bond_length_angstrom": 1.951, "formation_energy_ev_per_atom": -2.758, "static_dielectric_constant": 14.944, "refractive_index": 2.037, "tauc_gap_ev": 4.844, "bulk_modulus_gpa": 71.179, "shear_modulus_gpa": 39.117, "electronic_dielectric_constant": 3.993, "hse06_gap_between_levels_at_gamma_ev": 5.004, "failures": [], "structure_from_the_learned_potential": {"cubic_cell_side_angstrom": 11.358, "positions_angstrom": {"Bi": [[5.872, 1.23, 7.226], [2.257, 6.766, 5.812]], "Ga": [[8.485, 3.548, 5.859], [3.764, 3.783, 0.745], [6.004, 3.474, 10.409], [5.454, 4.332, 4.858], [0.35, 0.092, 11.332], [6.297, 5.511, 7.29], [4.233, 6.051, 9.748], [9.673, 9.594, 9.974]], "O": [[8.952, 10.954, 3.708], [7.997, 6.132, 7.804], [3.55, 1.47, 8.644], [9.805, 3.974, 7.044], [2.551, 4.598, 1.753], [1.144, 10.458, 7.954], [2.437, 11.139, 9.937], [5.941, 9.688, 3.688], [11.26, 4.164, 2.511], [9.108, 3.103, 9.49], [9.249, 11.343, 9.6], [4.518, 0.643, 2.694], [10.832, 11.116, 5.634], [10.823, 1.418, 2.989], [5.752, 6.059, 5.451], [4.819, 7.048, 11.238], [9.985, 5.85, 9.615], [0.324, 1.23, 9.86], [3.238, 8.668, 8.339], [8.774, 1.203, 7.275], [0.611, 3.206, 5.191], [4.914, 10.945, 0.188], [6.422, 3.763, 3.482], [10.605, 6.82, 2.799], [0.099, 9.802, 10.513], [4.725, 7.304, 3.034], [4.36, 4.346, 10.408], [8.665, 2.611, 2.118], [2.271, 7.263, 1.842], [5.574, 3.476, 1.074], [0.497, 4.15, 9.113], [10.049, 0.065, 0.81], [7.267, 0.233, 1.734], [0.655, 7.738, 9.186], [0.455, 5.955, 0.36], [8.352, 9.032, 11.111], [1.46, 5.996, 4.058], [7.639, 4.084, 11.224], [6.617, 4.296, 8.804], [2.14, 3.005, 7.221], [1.017, 8.494, 5.945], [2.448, 5.991, 9.689], [3.644, 4.124, 5.0], [9.412, 8.488, 8.527], [3.653, 9.74, 2.156], [6.71, 3.81, 6.244], [6.936, 0.42, 5.565], [9.314, 4.557, 4.401], [5.14, 10.594, 7.54], [0.82, 5.645, 6.874], [1.54, 0.129, 1.345], [4.456, 1.749, 5.761], [5.749, 1.707, 10.053], [6.086, 8.777, 9.307], [7.592, 7.557, 3.889], [2.133, 0.639, 6.38], [5.92, 8.827, 1.166], [4.404, 8.467, 5.767], [0.011, 1.824, 7.611], [2.339, 1.718, 3.74], [7.443, 6.459, 10.501], [8.736, 9.717, 6.264], [4.965, 6.548, 8.126], [3.283, 2.058, 0.278], [6.717, 8.175, 6.614], [9.153, 2.108, 4.887], [2.779, 8.73, 11.088], [9.525, 7.042, 5.583], [1.954, 10.418, 4.191], [8.095, 5.568, 2.224]], "Ta": [[0.33, 3.905, 7.254], [5.78, 7.912, 4.446], [8.754, 0.1, 5.578], [5.011, 8.766, 7.595], [9.125, 6.398, 3.742], [3.823, 8.04, 1.311], [9.11, 0.707, 2.217], [6.753, 8.136, 10.897], [4.101, 0.887, 10.5], [1.826, 9.169, 9.569], [0.613, 5.942, 9.896], [7.319, 3.922, 1.859], [8.607, 7.932, 6.97], [2.805, 2.485, 5.444], [9.832, 1.541, 8.815], [5.677, 10.649, 2.04], [8.355, 5.008, 9.557], [2.66, 0.093, 2.792], [10.661, 3.035, 3.859], [1.097, 5.708, 2.253], [1.736, 0.978, 8.32], [1.074, 10.352, 5.905]]}}, "structure_relaxed_by_dft": {"cubic_cell_side_angstrom": 11.29, "positions_angstrom": {"Bi": [[5.836, 1.266, 7.19], [2.281, 6.696, 5.838]], "Ga": [[8.409, 3.486, 5.813], [3.735, 3.759, 0.766], [5.979, 3.439, 10.383], [5.369, 4.242, 4.823], [0.361, 0.122, 11.239], [6.239, 5.454, 7.223], [4.22, 5.998, 9.685], [9.623, 9.506, 9.929]], "O": [[8.916, 10.847, 3.659], [7.94, 6.078, 7.72], [3.585, 1.44, 8.559], [9.69, 3.927, 7.051], [2.542, 4.611, 1.771], [1.153, 10.412, 7.903], [2.405, 11.103, 9.89], [5.927, 9.635, 3.689], [11.192, 4.157, 2.479], [9.013, 3.054, 9.472], [9.19, 11.236, 9.466], [4.508, 0.683, 2.709], [10.744, 11.063, 5.62], [10.812, 1.375, 2.972], [5.723, 5.983, 5.393], [4.806, 6.971, 11.19], [9.928, 5.803, 9.497], [0.314, 1.264, 9.776], [3.215, 8.609, 8.267], [8.66, 1.24, 7.194], [0.596, 3.228, 5.193], [4.923, 10.864, 0.183], [6.422, 3.682, 3.5], [10.562, 6.832, 2.735], [0.11, 9.747, 10.458], [4.71, 7.228, 3.011], [4.311, 4.277, 10.334], [8.715, 2.644, 2.151], [2.221, 7.292, 1.881], [5.549, 3.476, 1.102], [0.474, 4.031, 9.106], [9.971, 0.1, 0.744], [7.219, 0.314, 1.732], [0.632, 7.699, 9.123], [0.472, 5.913, 0.332], [8.323, 8.96, 11.094], [1.408, 5.955, 4.087], [7.618, 4.062, 11.185], [6.554, 4.256, 8.749], [2.119, 2.974, 7.23], [1.032, 8.43, 5.92], [2.44, 5.928, 9.561], [3.541, 4.181, 4.991], [9.36, 8.399, 8.481], [3.647, 9.71, 2.155], [6.625, 3.722, 6.217], [6.85, 0.409, 5.488], [9.255, 4.534, 4.388], [5.102, 10.538, 7.499], [0.795, 5.643, 6.979], [1.531, 0.143, 1.321], [4.437, 1.832, 5.688], [5.758, 1.672, 9.986], [6.079, 8.72, 9.247], [7.588, 7.532, 3.903], [2.13, 0.652, 6.308], [5.885, 8.771, 1.192], [4.345, 8.397, 5.716], [11.278, 1.788, 7.511], [2.292, 1.769, 3.692], [7.402, 6.406, 10.426], [8.666, 9.655, 6.24], [4.935, 6.521, 8.06], [3.286, 2.015, 0.312], [6.669, 8.115, 6.541], [9.092, 2.068, 4.812], [2.796, 8.678, 11.014], [9.557, 6.991, 5.555], [1.928, 10.376, 4.145], [8.039, 5.574, 2.218]], "Ta": [[0.295, 3.875, 7.231], [5.75, 7.855, 4.43], [8.67, 0.089, 5.513], [4.994, 8.709, 7.548], [9.107, 6.379, 3.725], [3.809, 8.001, 1.313], [9.078, 0.713, 2.196], [6.714, 8.079, 10.856], [4.097, 0.865, 10.433], [1.809, 9.111, 9.502], [0.608, 5.873, 9.794], [7.307, 3.909, 1.872], [8.574, 7.862, 6.915], [2.741, 2.499, 5.41], [9.753, 1.531, 8.732], [5.653, 10.611, 2.056], [8.3, 4.955, 9.478], [2.643, 0.127, 2.768], [10.603, 3.009, 3.809], [1.081, 5.729, 2.257], [1.734, 1.003, 8.26], [1.06, 10.288, 5.86]]}}, "run_times": ["melt and quench on the learned potential PET-MAD-S 1.6 (with VASP's single points, to correct its pressure), 6 runs (102 atoms): 7,367 to 8,514 s each on 4 vCPUs (AMD EPYC).", "r²SCAN+rVV10 relaxation in VASP, 6 runs (102 atoms): 966 to 2,198 s each on 16 vCPUs (AMD EPYC, Intel Xeon).", "r²SCAN response to a field in VASP, 4 runs (102 atoms): 1,494 to 3,652 s each on 16 vCPUs (AMD EPYC, Intel Xeon).", "r²SCAN+rVV10 force constants in VASP, 4 runs (102 atoms): 878 to 1,330 s each on 16 vCPUs (AMD EPYC, Intel Xeon).", "r²SCAN+rVV10 elastic constants in VASP, 6 runs (102 atoms): 1,628 to 2,728 s each on 16 vCPUs (AMD EPYC, Intel Xeon).", "HSE06 levels in VASP, 4 runs (102 atoms): 362 to 476 s each on 16 vCPUs (AMD EPYC).", "r²SCAN optical spectrum in VASP, 4 runs (102 atoms): 600 to 1,362 s each on 16 vCPUs (AMD EPYC, Intel Xeon)."]}